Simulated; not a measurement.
{"formula": "Hf3Ni2CuZn3", "space_group": "P-62m", "property": "optical response and colour of a metal", "method": {"name": "r²SCAN", "program": "dft", "known_error": "In our tests on 21 metals, its reflectance near 633 nm missed the measured one by 4 percentage points in the median, but by 19 to 28 in copper, TiN and AuAl₂, and in an earlier test by 38 in VN."}, "notes": ["The spectrum is that of independent particles, without local fields or spin–orbit coupling. The free electrons' damping isn't calculated, but taken as 0.1 eV. The transitions between bands are smeared by 0.1 eV, and their lifetimes, which would smooth peaks and dips, are left out.", "A reflectance is a flat surface's at normal incidence, and the colour is that of its mirror reflection in daylight. They and ε are means over polarisations. The film is free-standing and has that mean ε, and the sunlight is AM1.5G. The sphere is far smaller than the wavelength, and a value for a range is a mean over photon energy.", "The lowest plasmon is taken as the first energy at which ε₁ rises through zero with an ε₂ under 2, or under 5 if that zero is sharp. The strongest peak of energy loss can lie far higher. Over 8 eV ε₁ often grazes zero, so the plasmon can be many eV wide, and another zero could have counted. Its energy hasn't been tested against measurement."], "structure": {"cell": {"a": 6.865, "c": 3.352}, "sites": [["Hf", "3f", 0.4126, 0, 0], ["Ni", "2d", "1/3", "2/3", 0.5], ["Cu", "1a", 0, 0, 0], ["Zn", "3g", 0.7404, 0, 0.5]], "relaxed_in": "r²SCAN", "starting_structure": "a calculated one from the Open Quantum Materials Database"}, "values": {"unscreened_plasma_energy_of_free_electrons_eV": 3.85, "least_unscreened_plasma_energy_over_polarisations_eV": 2.79, "polarisation_of_plasmon_and_onset": "along c", "lowest_plasmon_eV": 14.96, "interband_onset_eV": null, "reflectance_percent": {"450 nm": 56, "550 nm": 57, "633 nm": 56, "650 nm": 54}, "permittivity_at_633_nm": {"ε1": 7.2, "ε2": 29}, "interband_ε2": {"0.5 eV": 51, "0.75 eV": 40, "1 eV": 23, "1.25 eV": 22, "1.5 eV": 20, "2 eV": 28, "3 eV": 15, "5 eV": 8.0}, "colour_CIELAB": {"L*": 80, "a*": -1, "b*": 0, "C*": 1}, "sunlight_absorbed_by_an_opaque_piece_percent": 43, "daylight_through_a_10_nm_film_percent": 17, "width_of_hyperbolic_range_eV": 0.0, "absorption_of_a_small_sphere_in_water_um2_per_um3": {"400 to 700 nm": 13, "700 to 1350 nm": 5.7}, "mean_interband_ε2_from_800_to_2500_nm": 29}, "ground_state": {"method": "r²SCAN", "program": "dft", "energy_above_hull_meV_per_atom": 0, "magnetic_order": "none"}, "notes_on_the_results": {"notes": ["The free electrons' plasma energy is 3.85 eV (2.8 across c and 5.4 along c). The plasmon is given for light polarised along c, where the crystal conducts best. That polarisation's ε₁ first rises through zero at 1.47 eV, but with an ε₂ of 16 that is too damped to count as a plasmon. The lowest zero that is sharp, or has little loss, is the plasmon at 14.96 eV.", "Up to 8 eV, the mean ε₂ of the transitions between bands has a local peak of 28 at 2.0 eV. For light polarised along c, the ε₂ of the transitions between bands is already over 1 at 0.3 eV, the lowest energy that is looked at, so no onset is given. A clear window, in which it stays under 1 just above the plasmon, is looked for only where the plasmon lies under 5 eV.", "At 633 nm, depending on the polarisation, it reflects 58% across c and 51% along c, a contrast of 8 points by the unrounded values.", "The absorption of a small sphere of it in water has no strong, clear peak between 0.5 and 5 eV, but rises to 63 μm² per μm³ by 5 eV. The sphere's plasmon needs ε₁ near −3.5 and a small ε₂.", "From 1.04 eV to 1.46 eV, ε₁ is negative for one polarisation and positive for another, and that is the widest of several such stretches. But to count as hyperbolic it has to be larger in size than ε₂ in both, and no such range is 0.05 eV wide. Within that stretch it comes nearest at 1.20 eV, where ε is 7.1 + 24i across c and −5.4 + 18i along c."]}, "run_times": {"this_property": ["r²SCAN single point with independent-particle optics (9 atoms, 637 k-points, 154 bands, k·p interpolation between the k-points): 93 s on 4 vCPUs (AMD EPYC)."]}}